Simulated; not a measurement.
{"formula": "Nb5Se2S2", "space_group": "C2/m", "property": "Bader charges", "method": {"name": "r²SCAN, with Bader's analysis of the density", "program": "our DFT code", "known_error": "In our tests on over 100 crystals, our DFT code's and VASP's mean charges of an element differed by 0.01 e in the median, and by about 0.3 e at most, in perchlorates, where our DFT code's match a calculation with all the electrons."}, "notes": ["Sites are numbered by element in the order of the structure's list, and are given only where an element's atoms differ by 0.05 e or more.", "A Bader charge is not an oxidation state: in a salt it's usually smaller, and in an alloy it also counts how the atoms share the space.", "Our own script averages the atoms' charges, and gives any maximum of the density on a bond between two like atoms of a non-metal or metalloid to those atoms.", "Electrons between the atoms, as in an electride, count as an atom's unless the density has a maximum there."], "values": {"mean_charges_e": {"Nb": 0.91, "Se": -1.03, "S": -1.25}, "charges_of_unlike_sites_e": {"Nb1": 0.51, "Nb2": 0.98, "Nb3": 1.05}, "mean_basin_volumes_Å3": {"Nb": 14.8, "Se": 24.0, "S": 20.3}}, "structure": {"cell": {"a": 13.728, "b": 3.395, "c": 9.516, "beta": 132.95}, "sites": [["Nb", "2a", 0, 0, 0], ["Nb", "4i", 0.3056, 0, 0.6796], ["Nb", "4i", 0.3716, 0, 0.0733], ["Se", "4i", 0.0561, 0, 0.3492], ["S", "4i", 0.2634, 0, 0.2014]], "relaxed_in": "r²SCAN", "starting_structure": "a calculated one from the Materials Project"}, "ground_state": {"method": "r²SCAN", "program": "our DFT code", "energy_above_hull_meV_per_atom": 17, "magnetic_order": "none"}, "run_times": {"this_property": ["Our DFT code, r²SCAN single point with Bader charges (9 atoms, 576 k-points): 14 s on 16 vCPUs (AMD EPYC)."]}}